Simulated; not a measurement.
{"formula": "Ca2NiRh4Sb3", "space_group": "P-4m2", "property": "electric field gradients and quadrupole couplings", "method": {"name": "r²SCAN", "program": "our DFT code", "known_error": "In our tests on 74 crystals, none a known magnet or with a U, 83 quadrupole couplings lay typically 10% from the measured ones, but small ones can be far off, and in four salts with nearly degenerate d orbitals Fe's Mössbauer splittings were mostly 1.6 to 3 times too large."}, "notes": ["The gradients are for atoms at rest. Vzz is the tensor's principal value of largest size. A coupling is the size of eQVzz/h, for the isotope's tabulated quadrupole moment Q (Stone, IAEA, INDC(NDS)-0833, 2021). A site's number counts its element's sites in the structure's order.", "Spin–orbit coupling is left out, which can move the gradients at and beside Sb. In our tests it moved some heavy elements' by next to nothing, and Bi's in Bi₂Se₃ by over half.", "The gradient at Ni is less sure than the known error says. In our repeats of gradients over 0.3 × 10²¹ V/m² that passed our other checks, our DFT code's and VASP's sizes differed by over a quarter at 17 of 48 sites of Ni and 12 of 44 of Ir, against 4% of all others.", "The gradients are those of the magnetic state, whose order, uneven filling of the orbitals or slight distortion can give a site a gradient or an asymmetry that the structure's symmetry forbids. Where it makes a site's atoms differ, the largest is given. An NQR line leaves out the hyperfine field of that order, which would split it.", "The remaining notes are on the crystal's structure and ground state.", "r²SCAN can give a metal moments that are too large, or that the real one lacks, and can choose the wrong order."], "caution": "Some of these results are doubtful; see the notes after them.", "values": {"sites": {"Ca": {"Vzz_1e21_V_per_m2": 0.84, "asymmetry": 0.73, "isotope": "43Ca", "quadrupole_coupling_size_MHz": 0.824, "highest_NQR_line_MHz": 0.167}, "Ni": {"Vzz_1e21_V_per_m2": 0.52, "asymmetry": 0.0, "isotope": "61Ni", "quadrupole_coupling_size_MHz": 2.04, "highest_NQR_line_MHz": 1.02}, "Rh1": {"Vzz_1e21_V_per_m2": 0.15, "asymmetry": 0.0}, "Rh2": {"Vzz_1e21_V_per_m2": 0.82, "asymmetry": 0.0}, "Rh3": {"Vzz_1e21_V_per_m2": 4.2, "asymmetry": 0.37}, "Sb1": {"Vzz_1e21_V_per_m2": -6.96, "asymmetry": 0.0, "Vzz_axis": "along c", "isotope": "121Sb", "quadrupole_coupling_size_MHz": 91.4, "highest_NQR_line_MHz": 27.4}, "Sb2": {"Vzz_1e21_V_per_m2": -10.4, "asymmetry": 0.2, "Vzz_axis": "along c (towards a neighbouring Rh)", "isotope": "121Sb", "quadrupole_coupling_size_MHz": 137, "highest_NQR_line_MHz": 40.7}}}, "structure": {"cell": {"a": 4.285, "c": 10.811}, "sites": [["Ca", "2g", 0, 0.5, 0.2378], ["Ni", "1a", 0, 0, 0], ["Rh", "1c", 0.5, 0.5, 0.5], ["Rh", "1d", 0, 0, 0.5], ["Rh", "2g", 0, 0.5, 0.8733], ["Sb", "1b", 0.5, 0.5, 0], ["Sb", "2g", 0, 0.5, 0.6376]], "relaxed_in": "r²SCAN", "starting_structure": "a calculated one from the Alexandria database"}, "ground_state": {"method": "r²SCAN", "program": "our DFT code", "energy_above_hull_meV_per_atom": 62, "magnetic_order": "ferromagnetic"}, "notes_on_the_results": {"notes": ["By Löwdin's projections, Sb1's p orbital along the axis of Vzz holds 1.22 electrons, and the two across it 1.16 each on average; Sb2's p orbital along the axis of Vzz holds 1.18 electrons, and the two across it 1.16 each on average. These counts move charge from anions to cations, so they compare only between sites with like neighbours, and to about 0.03 electron. In our tests an imbalance of under 0.2 electron followed the gradient poorly.", "At Ca, Ni, Rh1, Rh2 and Rh3, a coarser mesh of k-points may change the gradient by up to a quarter, or by 0.04 × 10²¹ V/m² where it is small."]}, "run_times": {"this_property": ["Our DFT code, r²SCAN single point with electric field gradients, 2 runs (10 atoms, spin-polarised): 57 s (968 k-points) and 2.0 min (1,960 k-points) on 16 vCPUs (AMD EPYC).", "Our DFT code, r²SCAN single point (10 atoms, 512 k-points, spin-polarised): 71 s on 16 vCPUs (AMD EPYC).", "Together these used 66 vCPU-minutes."]}}